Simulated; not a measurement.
{"material": "monolayer MoSSe (S side down) on ZrSiTe", "family": "contacts to monolayer semiconductors", "design": {"channel": "S-down-MoSSe", "contact": "ZrSiTe", "face": null}, "system": "monolayer MoSSe (S side down) on ZrSiTe", "channel": "MoSSe (S side down)", "contact": "ZrSiTe", "contact_structure": "ZrSiS type", "contact_face": "(001)", "method": "One unstrained sheet on a slab of the contact, relaxed in r²SCAN+rVV10 by our DFT code, with 0.1 eV of Gaussian smearing, from a structure that the learned potential PET-MAD had chosen and relaxed. The free sheet's HSE06 band edges, with spin–orbit shifts from r²SCAN in VASP, are placed by the electrostatic potential at the sheet's innermost atoms. The values are the cells' weighted mean.", "check_against_measurements": {"summary": "Against published spectra of 18 monolayers on clean conductors (such as those of Bruix et al.), hole barriers were 0.20 eV off (root mean square, and 0.64 at worst), and the change from one channel to another 0.13 eV off, while three monolayer transistors' electron barriers (Xing et al. and Liu et al.) were 0.16 to 0.63 eV under the calculated ones. The change from one contact to another is much less sure: in those spectra it was 0.23 eV off, no better than predicting no change (0.20), and in devices, mostly of thicker flakes that were calculated as one sheet, it was 0.34 eV off against 0.42, a gain that rests on one laboratory's series, with only 5 of 14 large calculated changes measured at half their size or more. One more measured contact gave no result, as its relaxation didn't settle. A later comparison, with one spectrum each of MoSSe, WSSe, PtTe₂, phosphorene, arsenene and PbI₂ (such as that of Sakano et al.), was worse: their hole barriers were 0.38 eV off (0.73 for phosphorene), and a change of channel 0.41 eV, against 0.73 for predicting none. Beyond those, only the dichalcogenides of Mo and W, PtSe₂, InSe and GaSe were compared. The other properties, the metallic compounds and most of the other contacts weren't.", "properties": {"electron barrier": {"bar": "missed, with an error of 0.23 eV in a change of contact in spectra, against 0.20 for predicting no change, though it met the bar in devices and, over all the spectra, for a change of channel", "least_change_taken_as_resolved": "0.45 eV"}, "hole barrier": {"bar": "missed, with an error of 0.23 eV in a change of contact in spectra, against 0.20 for predicting no change, though it met the bar in devices and, over all the spectra, for a change of channel", "least_change_taken_as_resolved": "0.45 eV"}}, "failed": {"a barrier's change between two contacts, against spectra": "an error in a change of 0.23 eV, against a bar of 0.40 and 0.20 for predicting no change, though it beat that against devices"}}, "limits": "This is an ideal, clean and static contact to an undoped sheet, unlike a metal that is evaporated straight onto one. The free sheet's edges are moved rigidly, which leaves out the contact's screening of the gap and the mixing of their states. Barriers read from transistors can be far lower. Only pure Fe, Co and Ni have spin, and no charge density wave is looked for, though a contact's free top layer can relax into one. The sheet can shift one thin slab's work function by up to about 0.3 eV.", "notes": ["its edges are moved with the potential at its middle, so once carriers enter a band that lies on one side, the barriers can be off by about 0.3 eV"], "definitions": "The electron barrier is the sheet's conduction edge less the Fermi level, and the hole barrier the Fermi level less its valence edge. The spacing is between the two facing planes of atoms. The work of separation parts the two without letting either relax.", "free_sheet": {"structure": "Janus 2H", "lattice_A": [3.237, 3.237], "ionisation_energy_eV": 6.376, "electron_affinity_eV": 4.429}, "values": {"electron_barrier_eV": 0.631, "hole_barrier_eV": 1.316, "work_function_of_slab_underside_eV": 4.911, "vacuum_level_change_on_adding_sheet_eV": -0.584, "rigid_work_of_separation_J_per_m2": 0.295, "spacing_between_outer_planes_A": 3.461}, "cells": [{"contact_thickness": "1 layer", "contact_strains": [0.0206, -0.018], "area_A2": 136.09, "weight": 1, "values": {"electron_barrier_eV": 0.631, "hole_barrier_eV": 1.316, "work_function_of_slab_underside_eV": 4.911, "vacuum_level_change_on_adding_sheet_eV": -0.584, "rigid_work_of_separation_J_per_m2": 0.295, "spacing_between_outer_planes_A": 3.461}, "largest_force_eV_per_A": 0.03, "structure_from_learned_potential": {"cell_A": [[-3.237, 11.212, 0.0], [-11.328, -2.803, 0.0], [0.0, 0.0, 27.843]], "symbols": ["Mo", "S", "Se", "Mo", "S", "Se", "Mo", "S", "Se", "Mo", "S", "Se", "Mo", "S", "Se", "Mo", "S", "Se", "Mo", "S", "Se", "Mo", "S", "Se", "Mo", "S", "Se", "Mo", "S", "Se", "Mo", "S", "Se", "Mo", "S", "Se", "Mo", "S", "Se", "Mo", "S", "Se", "Mo", "S", "Se", "Te", "Te", "Te", "Te", "Te", "Te", "Te", "Te", "Te", "Te", "Zr", "Zr", "Zr", "Zr", "Zr", "Zr", "Zr", "Zr", "Zr", "Zr", "Si", "Si", "Si", "Si", "Si", "Si", "Si", "Si", "Si", "Si", "Si", "Si", "Si", "Si", "Si", "Si", "Si", "Si", "Si", "Si", "Zr", "Zr", "Zr", "Zr", "Zr", "Zr", "Zr", "Zr", "Zr", "Zr", "Te", "Te", "Te", "Te", "Te", "Te", "Te", "Te", "Te", "Te"], "positions_A": [[-11.213, -0.036, 19.155], [-11.222, 1.83, 17.629], [-11.204, 1.836, 20.832], [-12.832, 2.766, 19.16], [-12.837, 4.629, 17.634], [-12.823, 4.639, 20.836], [-14.449, 5.569, 19.161], [-14.45, 7.431, 17.633], [-14.443, 7.441, 20.839], [-7.974, -0.034, 19.139], [-7.97, 1.835, 17.608], [-7.976, 1.834, 20.822], [-9.593, 2.769, 19.14], [-9.594, 4.64, 17.608], [-9.592, 4.637, 20.822], [-11.212, 5.572, 19.143], [-11.217, 7.443, 17.612], [-11.208, 7.441, 20.824], [-12.83, 8.374, 19.149], [-12.838, 10.244, 17.621], [-12.824, 10.244, 20.828], [-4.738, -0.03, 19.15], [-4.728, 1.845, 17.629], [-4.742, 1.837, 20.833], [-6.356, 2.772, 19.146], [-6.344, 4.645, 17.625], [-6.36, 4.639, 20.829], [-7.974, 5.573, 19.142], [-7.964, 7.445, 17.618], [-7.979, 7.44, 20.826], [-9.593, 8.375, 19.139], [-9.585, 10.245, 17.612], [-9.596, 10.243, 20.823], [-1.5, -0.035, 19.16], [-1.5, 1.83, 17.631], [-1.499, 1.835, 20.842], [-3.117, 2.771, 19.159], [-3.119, 4.638, 17.629], [-3.12, 4.639, 20.843], [-4.736, 5.576, 19.157], [-4.737, 7.447, 17.63], [-4.741, 7.443, 20.842], [-6.356, 8.379, 19.154], [-6.352, 10.254, 17.631], [-6.36, 10.247, 20.838], [-6.309, 9.242, 14.025], [-4.204, 6.163, 14.035], [-2.104, 3.086, 14.035], [0.0, 0.007, 14.026], [-9.387, 7.284, 14.032], [-7.285, 4.199, 14.025], [-5.181, 1.113, 14.021], [-12.457, 5.333, 14.019], [-10.352, 2.245, 14.023], [-8.249, -0.842, 14.032], [-6.794, 6.72, 12.647], [-4.691, 3.64, 12.648], [-2.588, 0.558, 12.648], [-3.72, 8.687, 12.648], [-9.87, 4.765, 12.643], [-7.765, 1.676, 12.643], [-5.661, -1.41, 12.644], [-12.944, 2.802, 12.648], [-10.841, -0.279, 12.647], [-11.974, 7.852, 12.645], [-5.257, 7.707, 10.516], [-3.154, 4.625, 10.517], [-1.05, 1.542, 10.516], [-13.511, 6.868, 10.516], [-8.332, 5.746, 10.515], [-6.228, 2.662, 10.515], [-4.124, -0.422, 10.516], [-11.408, 3.784, 10.515], [-9.304, 0.7, 10.515], [-10.436, 8.829, 10.514], [-7.847, 8.266, 10.525], [-5.744, 5.183, 10.526], [-3.641, 2.101, 10.526], [-4.774, 10.23, 10.526], [-10.924, 6.307, 10.524], [-8.819, 3.222, 10.524], [-6.715, 0.138, 10.524], [-2.67, 7.147, 10.526], [-11.895, 1.261, 10.526], [-9.791, -1.821, 10.525], [-6.312, 9.25, 8.398], [-4.208, 6.167, 8.398], [-2.104, 3.083, 8.398], [0.0, 0.0, 8.398], [-9.386, 7.288, 8.398], [-7.282, 4.204, 8.398], [-5.179, 1.121, 8.398], [-12.461, 5.326, 8.398], [-10.357, 2.242, 8.398], [-8.254, -0.841, 8.398], [-6.797, 6.727, 7.0], [-4.693, 3.644, 7.0], [-2.589, 0.561, 7.0], [-3.722, 8.689, 7.0], [-9.872, 4.765, 7.0], [-7.768, 1.682, 7.0], [-5.664, -1.402, 7.0], [-12.947, 2.803, 7.0], [-10.843, -0.28, 7.0], [-11.976, 7.848, 7.0]]}, "structure_after_dft": {"cell_A": [[-3.237, 11.212, 0.0], [-11.328, -2.803, 0.0], [0.0, 0.0, 27.843]], "symbols": ["Mo", "S", "Se", "Mo", "S", "Se", "Mo", "S", "Se", "Mo", "S", "Se", "Mo", "S", "Se", "Mo", "S", "Se", "Mo", "S", "Se", "Mo", "S", "Se", "Mo", "S", "Se", "Mo", "S", "Se", "Mo", "S", "Se", "Mo", "S", "Se", "Mo", "S", "Se", "Mo", "S", "Se", "Mo", "S", "Se", "Te", "Te", "Te", "Te", "Te", "Te", "Te", "Te", "Te", "Te", "Zr", "Zr", "Zr", "Zr", "Zr", "Zr", "Zr", "Zr", "Zr", "Zr", "Si", "Si", "Si", "Si", "Si", "Si", "Si", "Si", "Si", "Si", "Si", "Si", "Si", "Si", "Si", "Si", "Si", "Si", "Si", "Si", "Zr", "Zr", "Zr", "Zr", "Zr", "Zr", "Zr", "Zr", "Zr", "Zr", "Te", "Te", "Te", "Te", "Te", "Te", "Te", "Te", "Te", "Te"], "positions_A": [[-11.209, -0.032, 19.075], [-11.227, 1.83, 17.551], [-11.194, 1.841, 20.761], [-12.826, 2.771, 19.085], [-12.842, 4.629, 17.56], [-12.813, 4.645, 20.77], [-14.444, 5.574, 19.089], [-14.452, 7.432, 17.562], [-14.434, 7.448, 20.774], [-7.972, -0.032, 19.04], [-7.968, 1.841, 17.513], [-7.973, 1.836, 20.731], [-9.592, 2.77, 19.044], [-9.593, 4.642, 17.514], [-9.585, 4.64, 20.731], [-11.211, 5.574, 19.051], [-11.218, 7.444, 17.522], [-11.199, 7.444, 20.738], [-12.828, 8.377, 19.062], [-12.843, 10.244, 17.535], [-12.814, 10.248, 20.75], [-4.734, -0.024, 19.064], [-4.718, 1.85, 17.551], [-4.745, 1.841, 20.76], [-6.35, 2.778, 19.054], [-6.332, 4.652, 17.54], [-6.364, 4.641, 20.751], [-7.967, 5.578, 19.044], [-7.953, 7.452, 17.527], [-7.981, 7.442, 20.742], [-9.587, 8.379, 19.04], [-9.579, 10.253, 17.517], [-9.596, 10.244, 20.735], [-1.495, -0.031, 19.087], [-1.498, 1.832, 17.56], [-1.493, 1.841, 20.776], [-3.113, 2.775, 19.084], [-3.114, 4.642, 17.558], [-3.118, 4.644, 20.776], [-4.732, 5.58, 19.08], [-4.731, 7.452, 17.558], [-4.741, 7.448, 20.773], [-6.352, 8.385, 19.073], [-6.344, 10.259, 17.557], [-6.362, 10.251, 20.768], [-6.308, 9.236, 14.079], [-4.205, 6.16, 14.091], [-2.107, 3.088, 14.092], [-0.004, 0.013, 14.08], [-9.39, 7.287, 14.087], [-7.289, 4.2, 14.077], [-5.18, 1.109, 14.071], [-12.46, 5.337, 14.071], [-10.351, 2.248, 14.076], [-8.25, -0.84, 14.086], [-6.797, 6.722, 12.713], [-4.694, 3.642, 12.714], [-2.59, 0.56, 12.715], [-3.722, 8.689, 12.715], [-9.873, 4.768, 12.711], [-7.768, 1.679, 12.711], [-5.663, -1.408, 12.712], [-12.947, 2.804, 12.714], [-10.844, -0.275, 12.713], [-11.977, 7.856, 12.712], [-5.259, 7.707, 10.58], [-3.156, 4.625, 10.58], [-1.053, 1.543, 10.58], [-13.514, 6.869, 10.579], [-8.335, 5.746, 10.578], [-6.231, 2.662, 10.578], [-4.126, -0.422, 10.579], [-11.409, 3.785, 10.578], [-9.305, 0.701, 10.578], [-10.438, 8.83, 10.578], [-7.848, 8.267, 10.592], [-5.744, 5.184, 10.593], [-3.64, 2.101, 10.593], [-4.774, 10.231, 10.593], [-10.924, 6.308, 10.591], [-8.82, 3.224, 10.591], [-6.716, 0.139, 10.591], [-2.671, 7.148, 10.593], [-11.896, 1.263, 10.593], [-9.792, -1.82, 10.592], [-6.312, 9.25, 8.457], [-4.208, 6.167, 8.457], [-2.104, 3.083, 8.457], [0.0, 0.0, 8.457], [-9.386, 7.288, 8.457], [-7.282, 4.204, 8.457], [-5.179, 1.121, 8.457], [-12.461, 5.326, 8.457], [-10.357, 2.242, 8.457], [-8.254, -0.841, 8.457], [-6.797, 6.727, 7.084], [-4.693, 3.644, 7.084], [-2.589, 0.561, 7.084], [-3.722, 8.689, 7.084], [-9.872, 4.765, 7.084], [-7.768, 1.682, 7.084], [-5.664, -1.402, 7.084], [-12.947, 2.803, 7.084], [-10.843, -0.28, 7.084], [-11.976, 7.848, 7.084]]}}], "notes_on_the_results": {"notes": ["the sheet is polar, so its ionisation energy and affinity are those of the side that faces the contact; on the free sheet's far side the vacuum level differs from that side's by −0.74 eV, in r²SCAN"]}, "run_times": ["starting structure from the learned potential PET-MAD (105 atoms): 24 s on 16 vCPUs (Intel Xeon).", "r²SCAN+rVV10 relaxation in our DFT code (105 atoms): 522 s on 60 vCPUs (AMD EPYC).", "r²SCAN+rVV10 single point in our DFT code (105 atoms): 135 s on 60 vCPUs (AMD EPYC).", "r²SCAN+rVV10 single points on the whole and its two parts in our DFT code (105 atoms): 190 s on 60 vCPUs (Intel Xeon)."]}